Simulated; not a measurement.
{"title": "First ligand exchange, on α-cristobalite SiO₂(101) with 4.9 single silanols per nm²: Co(MeCp)₂ binds at O–H and loses MeCp as MeCpH", "sort": "first ligand exchange", "process": "Steps of this sort occur in a precursor's half-cycle of atomic layer deposition. These molecules and this surface are one of many combinations that were calculated for comparison, and need not be a working process.", "equation": "O–H* + Co(MeCp)₂ → O–Co(MeCp)* + MeCpH", "notation": "A star marks what is bound to the surface. MeCp is methylcyclopentadienyl.", "surface": "α-cristobalite SiO₂(101) with 4.9 single silanols per nm²", "molecules": ["Co(MeCp)₂, bis(methylcyclopentadienyl)cobalt", "MeCpH, 1-methylcyclopentadiene"], "series": [{"series": "on α-cristobalite SiO₂(101) with 4.9 single silanols per nm²: M(MeCp)₂ binds at O–H and loses MeCp as MeCpH", "what_changes": "the central atom M", "here": "Co"}, {"series": "on α-cristobalite SiO₂(101) with 4.9 single silanols per nm²: CoL₂ binds at O–H and loses L as HL", "what_changes": "the ligand L", "here": "MeCp"}], "method": {"slab": "The slab was cut from the bulk crystal, with two sheets of tetrahedra. Its lowest layers are held at the bulk's places, and their cut bonds are capped with H. Its top was annealed with the learned potential PET-MAD-S 1.6, and r²SCAN+rVV10 then chose among several forms. The cell has r²SCAN+rVV10's own lattice constants. For this record DFT relaxed all but the 40 held atoms of the slab's 112 (Si₃₂H₁₆O₆₄), in a periodic cell of 12.86 by 12.86 Å at 99° (1.63 nm²) that is 27.5 Å high.", "dft": "Plane-wave PAW DFT in our DFT code, with a cutoff of 540 eV (around which the plane waves fade out), the Γ point alone, Gaussian smearing of 0.01 eV and a dipole correction. Each gas is one molecule in a box, at the same cutoff. Structures were converged on r²SCAN+rVV10's own forces, to 0.03 eV/Å unless a doubt says otherwise, by our optimiser, in which a learned potential only chooses the next point. Each energy is then a single point with a search for lower electronic states, magnetic ones included. The values in HSE06-D3(BJ), rev-vdW-DF2, RPBE and ωB97M-V are such single points on r²SCAN+rVV10's structures, and not those methods' own minima or saddles. RPBE has no dispersion term, so can put a state that dispersion binds, as it does a large adsorbed molecule, far too high.", "search": "Paths were searched with the potential PET-MAD (PET-MAD-S 1.6, learned from r²SCAN without spin), with D3(BJ) added. From 16 choices of reacting atoms it relaxed 213 poses with the bonds half made, tried to climb from 32 of them to saddles, and drove the bonds from 20 other starts, and found 45 paths, repeats included. The choices were of these sorts: at an OH bonded to one Si, with that group's own hydrogen; at an OH bonded to one Si, with the proton of a neighbour, an OH bonded to one Si; at an OH bonded to one Si, with that group's own hydrogen, from a start that also touches an OH bonded to one Si. A second learned potential made 167 further searches for saddles and relaxed 200 poses of the adsorbed gas. The path that is given began as the second potential's proposal. 4 of the lowest paths were then tried in DFT. The record gives one that runs downhill from the gas if there is one, and otherwise the lowest, preferring those without side reactions. Each saddle has a negative curvature in DFT, and was followed down on both sides. A lower path, or another reaction altogether, may exist. Any barrier between the gas and the path's start wasn't searched for in DFT.", "clusters": "A value “on a cluster” is the slab's in HSE06-D3(BJ), plus the named method's less HSE06-D3(BJ)'s on C12H18CoOSi, which is cut from each structure around the reacting atoms, with H on its 3 cut bonds. A gas is its own cluster. Those runs are our DFT code's, all-electron and scalar-relativistic, with the functionals in x2c-TZVPPall with added diffuse functions, and with no counterpoise correction. Whatever the cluster leaves out, such as most of a molecule's binding by dispersion, stays the hybrid's. As a test of the cut, the change from r²SCAN+rVV10 to HSE06-D3(BJ) in the barrier differs by 0.03 eV between cluster and slab, or 3% of that value.", "zero_point_terms": "They are harmonic, from the vibrations of 17 atoms at and around the reacting bonds, with all the others held. Each is for r²SCAN+rVV10's own states, and needn't suit a method whose value is between others. None is given for a value whose free molecule isn't wholly among those atoms."}, "known_errors": ["This sort of step missed our check against measurements. Against 4 measured apparent activation energies, of silanes with silica's OH and of water with Al–CH₃, with zero-point terms added, r²SCAN+rVV10 was off by 0.27 eV on average (31% of their mean size), and too low in 2. On the same structures the error was 0.26 eV (30%) in HSE06-D3(BJ), 0.28 eV (33%) in rev-vdW-DF2, 0.48 eV (56%) in RPBE. Of 5 differences over 0.3 eV between those cases, r²SCAN+rVV10 had the right sign in 3, and was off by 0.45 eV (55%) on average. One reference was measured in supercritical CO₂, and one is our slope through two measured rates. No barrier of a metal precursor, or on a nitride, was checked. As a rough test of energies, one molecule's ligand exchanges in r²SCAN+rVV10 released this share of a whole cycle's measured heat, which includes the film's condensation: 72% for Al₂O₃.", "In 97 random steps of this kind, searched with one potential, a second search with twice the tries found a path more than 0.1 eV lower, or one with no barrier, in 16, where barriers averaged 0.9 eV. Three slower ones hadn't ended, and neither search can find a mechanism that wasn't among its routes.", "On our structures, mostly of non-metals, VASP's single points repeated 133 of r²SCAN+rVV10's barriers to 0.008 eV on average (1% of their mean size), and 159 reaction energies to 0.012 eV (1%). A finer k-mesh moved such values by under 0.01 eV on average (under 1%), and by 0.17 eV at most.", "Energies are electronic ones, extrapolated to no smearing, with no zero-point, thermal or entropy terms and no spin–orbit coupling. They hold for this slab and coverage, and the slab's size wasn't varied for this case."], "doubts": ["Some of these results are doubtful; see the notes after them."], "reacting_bonds": {"site_and_mechanism": "at an OH bonded to one Si, with that group's own hydrogen", "bonds_to_form": ["H109–C114", "Co113–O105"], "bonds_to_break": ["O105–H109"], "bonds_free_to_break_or_stay": ["Co113–C114", "Co113–C115", "Co113–C117", "Co113–C118", "Co113–C119"]}, "outcome": "Two saddles were found on the path. The path's largest rise is from the adsorbed complex to the products apart.", "values": [{"quantity": "barrier", "definition": "The energy of saddle 2 less that of the adsorbed complex. It's the path's largest rise from a minimum to a later saddle. The path itself starts 0.14 eV above the latter, and no barrier between those two was calculated. In ωB97M-V on a cluster, another of the path's saddles or minima gives a larger value, which is the one given.", "eV": {"r²SCAN+rVV10": 1.06, "HSE06-D3(BJ)": 1.37, "rev-vdW-DF2": 0.97, "RPBE": 1.19, "ωB97M-V on a cluster": 1.47}, "agreement": "The slab's 3 methods with dispersion span 0.40 eV, or 38% of r²SCAN+rVV10's value.", "zero_point_term_to_add_eV": {"r²SCAN+rVV10": 0.01}}, {"quantity": "saddle's energy from the gas", "definition": "The energy of saddle 2 less that of the reactants apart. It's negative where the saddle lies below the gas's level. In ωB97M-V on a cluster, another of the path's saddles or minima gives a larger value, which is the one given.", "eV": {"r²SCAN+rVV10": 0.23, "HSE06-D3(BJ)": 0.47, "rev-vdW-DF2": 0.25, "RPBE": 1.41, "ωB97M-V on a cluster": 0.56}, "agreement": "The slab's 3 methods with dispersion agree on the sign, and span 0.24 eV, or 104% of r²SCAN+rVV10's value. RPBE, without dispersion, has the same sign as r²SCAN+rVV10."}, {"quantity": "reverse barrier", "definition": "The energy of saddle 1 less that of intermediate 2. It's the largest such rise on the way back from the path's end.", "eV": {"r²SCAN+rVV10": 0.17, "HSE06-D3(BJ)": 0.14, "rev-vdW-DF2": 0.17, "RPBE": 0.02, "ωB97M-V on a cluster": 0.22}, "agreement": "The slab's 3 methods with dispersion span 0.03 eV, or 18% of r²SCAN+rVV10's value.", "zero_point_term_to_add_eV": {"r²SCAN+rVV10": -0.13}}, {"quantity": "largest rise", "definition": "Each method's own largest rise from one state to a later one, between the reactants and the products, among the states that it calculated. In r²SCAN+rVV10 it's from the adsorbed complex to the products apart.", "eV": {"r²SCAN+rVV10": 1.75, "HSE06-D3(BJ)": 1.37, "rev-vdW-DF2": 2.15, "RPBE": 1.48, "ωB97M-V on a cluster": null}, "agreement": "The slab's 3 methods with dispersion span 0.78 eV, or 45% of r²SCAN+rVV10's value.", "zero_point_term_to_add_eV": {"r²SCAN+rVV10": -0.07}}, {"quantity": "adsorption energy", "definition": "The energy of the adsorbed complex less that of the reactants apart. It's negative where the gas binds, before it reacts. Only places near the reacting sites were searched.", "eV": {"r²SCAN+rVV10": -0.84, "HSE06-D3(BJ)": -0.9, "rev-vdW-DF2": -0.72, "RPBE": 0.22, "ωB97M-V on a cluster": -0.91}, "agreement": "The slab's 3 methods with dispersion agree on the sign, and span 0.18 eV, or 21% of r²SCAN+rVV10's value. RPBE, without dispersion, has the opposite sign to r²SCAN+rVV10."}, {"quantity": "reaction energy", "definition": "The energy of the products apart less that of the reactants apart. It's negative where the step releases energy. The surface after was relaxed from this path's end, and may not be in its lowest form.", "eV": {"r²SCAN+rVV10": 0.91, "HSE06-D3(BJ)": 0.31, "rev-vdW-DF2": 1.43, "RPBE": 1.13, "ωB97M-V on a cluster": null}, "agreement": "The slab's 3 methods with dispersion agree on the sign, and span 1.12 eV, or 123% of r²SCAN+rVV10's value. RPBE, without dispersion, has the same sign as r²SCAN+rVV10."}, {"quantity": "reaction energy to the lowest product found", "definition": "The same equation's energy, to the lowest product of a separate search over sites and conformers, which a learned potential proposed and DFT relaxed. No path to that product was calculated. This case's series take this value. Its route or site, before it relaxed: at an OH bonded to one Si, with that group's own hydrogen, from a start that also touches an OH bonded to one Si. In it O98 is bonded to Si74 and Co113; O105 is bonded to H109, Si81 and Co113; Co113 is bonded to O98, C131, C132, O105, C130, C127 and C128.", "eV": {"r²SCAN+rVV10": 0.55, "HSE06-D3(BJ)": -0.01, "rev-vdW-DF2": 1.17, "RPBE": 1.09}, "agreement": "The slab's 3 methods with dispersion lie on both sides of zero, and span 1.18 eV, or 215% of r²SCAN+rVV10's value. RPBE, without dispersion, has the same sign as r²SCAN+rVV10."}, {"quantity": "reaction energy before anything leaves", "definition": "The energy of the path's end less that of the reactants apart.", "eV": {"r²SCAN+rVV10": 0.19, "HSE06-D3(BJ)": 0.45, "rev-vdW-DF2": 0.28, "RPBE": 1.48, "ωB97M-V on a cluster": 0.46}, "agreement": "The slab's 3 methods with dispersion agree on the sign, and span 0.26 eV, or 137% of r²SCAN+rVV10's value. RPBE, without dispersion, has the same sign as r²SCAN+rVV10."}, {"quantity": "desorption energy of what leaves", "definition": "The energy of the products apart less that of the path's end. It includes the surface's relaxation afterwards, and no barrier to it was searched for.", "eV": {"r²SCAN+rVV10": 0.72, "HSE06-D3(BJ)": -0.14, "rev-vdW-DF2": 1.15, "RPBE": -0.35, "ωB97M-V on a cluster": null}, "agreement": "The slab's 3 methods with dispersion disagree on the sign, and span 1.29 eV, or 179% of r²SCAN+rVV10's value. RPBE, without dispersion, has the opposite sign to r²SCAN+rVV10.", "zero_point_term_to_add_eV": {"r²SCAN+rVV10": -0.09}}], "notes": ["Where two minima follow each other on the path, the saddle between them wasn't located. They can differ in conformation or in bonding.", "No rate is given, since the barrier or the vibrations that were calculated don't support one.", "ωB97M-V on a cluster gave no energy for the surface after the step. A closed shell or a doublet on the cluster can't stand for the slab's spin."], "states": {"about": "All of these are r²SCAN+rVV10's, unless a key names another method. An atom's number is its place in the cell, and a bonded neighbour is any atom within about 1.3 times the sum of the covalent radii, which at a saddle can be a mere contact. Energies count from the surface before the step, with any arriving gas far away. An imaginary wavenumber is from DFT's curvature along a direction that the optimiser's model gave, so its size is a lower limit. Stiff vibrations are the harmonic ones above 1300 cm⁻¹, of the atoms around the reacting bonds alone. Atoms' moments are Hirshfeld's. A slab's gap and edges are those of the whole thin slab at its k-points, surface states and underside included, so they aren't the material's own. Where a molecule has no bound empty level, its LUMO is a state of its box. The dipole is the whole cell's, and is positive where its positive end is on top.", "in_order": [{"state": "the surface before the step", "is": "a minimum", "lengths_Å": {"O105–H109": 0.96}, "stiff_vibrations_per_cm": [3799], "bonded_neighbours_Å": {"O105": "H109 0.96, Si81 1.63", "H109": "O105 0.96"}, "bader_charges_e": {"O105": -1.45, "H109": 0.62}, "gap_eV": {"r²SCAN+rVV10": 6.72, "HSE06-D3(BJ)": 7.77}, "band_edges_from_the_vacuum_eV": {"r²SCAN+rVV10": {"highest_filled": -8.31, "lowest_empty": -1.59}, "HSE06-D3(BJ)": {"highest_filled": -9.17, "lowest_empty": -1.4}}, "dipole_e_Å": -0.08}, {"state": "the arriving gas", "is": "a molecule of CoC₁₂H₁₄", "lengths_Å": {"Co113–C114": 2.12, "Co113–C115": 2.07, "Co113–C117": 2.12, "Co113–C118": 2.07, "Co113–C119": 2.07}, "bonded_neighbours_Å": {"Co113": "10 C at 2.07 to 2.12", "C114": "H120 1.08, C119 1.41, C115 1.43, Co113 2.12", "C115": "C114 1.43, C117 1.43, C116 1.49, Co113 2.07", "C117": "H124 1.08, C118 1.41, C115 1.43, Co113 2.12", "C118": "H125 1.08, C117 1.41, C119 1.44, Co113 2.07", "C119": "H126 1.08, C114 1.41, C118 1.44, Co113 2.07"}, "bader_charges_e": {"Co113": 0.78, "C114": -0.11, "C115": -0.11, "C117": -0.11, "C118": -0.12, "C119": -0.12}, "moments_muB": {"molecule": 1.0, "Co113": 0.82}, "homo_lumo_gap_eV": {"r²SCAN+rVV10": 0.93, "HSE06-D3(BJ)": 2.45}}, {"state": "the adsorbed complex", "is": "a minimum off the path, the lowest that was found with the gas whole, which may lie at another site", "energy_eV": -0.84, "lengths_Å": {"Co113–C114": 2.07, "Co113–C115": 2.11, "Co113–C117": 2.14, "Co113–C118": 2.06, "Co113–C119": 2.12, "C119–H110": 2.15, "Co113–H109": 2.68}, "bonded_neighbours_Å": {"H109": "O105 0.97", "H110": "O106 0.97", "Co113": "10 C at 2.06 to 2.14", "C114": "H120 1.08, C119 1.42, C115 1.44, Co113 2.07", "C115": "C117 1.41, C114 1.44, C116 1.49, Co113 2.11", "C117": "H124 1.08, C115 1.41, C118 1.43, Co113 2.14", "C118": "H125 1.08, C117 1.43, C119 1.43, Co113 2.06", "C119": "H126 1.08, C114 1.42, C118 1.43, Co113 2.12"}, "bader_charges_e": {"H109": 0.61, "H110": 0.62, "Co113": 0.76, "C114": -0.16, "C115": -0.09, "C117": -0.1, "C118": -0.14, "C119": -0.19, "sum over the atoms from the gas": 0.07}, "moments_muB": {"cell": 1.0, "Co113": 0.82}, "gap_eV": {"r²SCAN+rVV10": 0.96, "HSE06-D3(BJ)": 2.46}, "dipole_e_Å": 0.4}, {"state": "the path's start", "is": "a minimum", "energy_eV": -0.7, "lengths_Å": {"H109–C114": 2.46, "Co113–O105": 3.73, "O105–H109": 0.97, "Co113–C114": 2.14, "Co113–C115": 2.09, "Co113–C117": 2.09, "Co113–C118": 2.11, "Co113–C119": 2.06}}, {"state": "saddle 1", "is": "a saddle", "energy_eV": 0.19, "lengths_Å": {"H109–C114": 1.28, "Co113–O105": 3.45, "O105–H109": 1.39, "Co113–C114": 2.23, "Co113–C115": 2.09, "Co113–C117": 2.04, "Co113–C118": 2.04, "Co113–C119": 2.07}, "angles_deg": {"O105–H109–C114": 169, "Co113–C114–H109": 83, "H109–O105–Co113": 35, "C114–Co113–O105": 51, "C115–Co113–O105": 75, "C117–Co113–O105": 113, "C118–Co113–O105": 115, "C119–Co113–O105": 77}, "imaginary_wavenumber_per_cm": 687, "bonded_neighbours_Å": {"O105": "Si81 1.59", "H109": "C114 1.28", "Co113": "10 C at 2.04 to 2.23", "C114": "H120 1.10, H109 1.28, C119 1.47, C115 1.48, Co113 2.23", "C115": "C117 1.41, C114 1.48, C116 1.49, Co113 2.09", "C117": "H124 1.08, C115 1.41, C118 1.43, Co113 2.04", "C118": "H125 1.08, C119 1.41, C117 1.43, Co113 2.04", "C119": "H126 1.08, C118 1.41, C114 1.47, Co113 2.07"}, "bader_charges_e": {"O105": -1.52, "H109": 0.38, "Co113": 0.81, "C114": -0.2, "C115": -0.1, "C117": -0.11, "C118": -0.1, "C119": -0.11}, "moments_muB": {"cell": 1.0, "Co113": 0.79}, "gap_eV": {"r²SCAN+rVV10": 1.6, "HSE06-D3(BJ)": 2.92}, "dipole_e_Å": 0.98}, {"state": "intermediate 1", "is": "a minimum", "energy_eV": 0.04, "lengths_Å": {"H109–C114": 1.09, "Co113–O105": 3.75, "O105–H109": 2.41, "Co113–C114": 2.36, "Co113–C115": 2.08, "Co113–C117": 2.02, "Co113–C118": 2.01, "Co113–C119": 2.04}}, {"state": "intermediate 2", "is": "a minimum", "energy_eV": 0.03, "lengths_Å": {"H109–C114": 1.09, "Co113–O105": 4.08, "O105–H109": 3.28, "Co113–C114": 2.35, "Co113–C115": 2.09, "Co113–C117": 2.03, "Co113–C118": 2.01, "Co113–C119": 2.03}, "bonded_neighbours_Å": {"O105": "Si81 1.57", "H109": "C114 1.09", "Co113": "10 C at 2.01 to 2.35", "C114": "H109 1.09, H120 1.11, C119 1.51, C115 1.51, Co113 2.35", "C115": "C117 1.41, C116 1.48, C114 1.51, Co113 2.09", "C117": "H124 1.08, C115 1.41, C118 1.44, Co113 2.03", "C118": "H125 1.08, C119 1.41, C117 1.44, Co113 2.01", "C119": "H126 1.08, C118 1.41, C114 1.51, Co113 2.03"}, "bader_charges_e": {"O105": -1.59, "H109": 0.12, "Co113": 0.82, "C114": -0.02, "C115": -0.1, "C117": -0.11, "C118": -0.1, "C119": -0.12}, "moments_muB": {"cell": 1.0, "Co113": 0.78}, "gap_eV": {"r²SCAN+rVV10": 1.57, "HSE06-D3(BJ)": 2.88}, "dipole_e_Å": 1.33}, {"state": "saddle 2", "is": "a saddle", "energy_eV": 0.23, "lengths_Å": {"H109–C114": 1.08, "Co113–O105": 2.62, "O105–H109": 2.2, "Co113–C114": 2.57, "Co113–C115": 2.19, "Co113–C117": 2.04, "Co113–C118": 2.0, "Co113–C119": 2.1}, "angles_deg": {"O105–H109–C114": 118, "Co113–C114–H109": 99, "H109–O105–Co113": 75, "C114–Co113–O105": 67, "C115–Co113–O105": 77, "C117–Co113–O105": 116, "C118–Co113–O105": 127, "C119–Co113–O105": 90}, "imaginary_wavenumber_per_cm": 35, "bonded_neighbours_Å": {"O105": "Si81 1.58", "H109": "C114 1.08", "Co113": "9 C at 2.00 to 2.19", "C114": "H109 1.08, H120 1.10, C119 1.51, C115 1.51", "C115": "C117 1.40, C116 1.48, C114 1.51, Co113 2.19", "C117": "H124 1.08, C115 1.40, C118 1.44, Co113 2.04", "C118": "H125 1.08, C119 1.40, C117 1.44, Co113 2.00", "C119": "H126 1.08, C118 1.40, C114 1.51, Co113 2.10"}, "bader_charges_e": {"O105": -1.56, "H109": 0.09, "Co113": 0.88, "C114": 0.04, "C115": -0.07, "C117": -0.11, "C118": -0.11, "C119": -0.1}, "moments_muB": {"cell": 1.0, "Co113": 0.88}, "gap_eV": {"r²SCAN+rVV10": 1.62, "HSE06-D3(BJ)": 2.77}, "dipole_e_Å": 1.13}, {"state": "the path's end", "is": "a minimum", "energy_eV": 0.19, "lengths_Å": {"H109–C114": 1.08, "Co113–O105": 2.21, "O105–H109": 2.25, "Co113–C114": 2.61, "Co113–C115": 2.19, "Co113–C117": 2.03, "Co113–C118": 2.01, "Co113–C119": 2.13}, "bonded_neighbours_Å": {"O105": "Si81 1.58, Co113 2.21", "H109": "C114 1.08", "Co113": "9 C at 2.01 to 2.24, O105 2.21", "C114": "H109 1.08, H120 1.10, C119 1.51, C115 1.51", "C115": "C117 1.40, C116 1.48, C114 1.51, Co113 2.19", "C117": "H124 1.08, C115 1.40, C118 1.44, Co113 2.03", "C118": "H125 1.08, C119 1.40, C117 1.44, Co113 2.01", "C119": "H126 1.08, C118 1.40, C114 1.51, Co113 2.13"}, "bader_charges_e": {"O105": -1.55, "H109": 0.07, "Co113": 0.92, "C114": 0.06, "C115": -0.07, "C117": -0.11, "C118": -0.1, "C119": -0.1}, "moments_muB": {"cell": 1.0, "Co113": 0.94}, "gap_eV": {"r²SCAN+rVV10": 1.28, "HSE06-D3(BJ)": 2.46}, "dipole_e_Å": 0.98}, {"state": "the surface after the step", "is": "a minimum", "lengths_Å": {"Co113–O105": 1.83}, "bonded_neighbours_Å": {"O105": "Si81 1.61, Co113 1.83", "Co113": "O105 1.83, C128 2.11, C130 2.12, C127 2.17, C131 2.22, C132 2.25"}, "bader_charges_e": {"O105": -1.51, "Co113": 1.04}, "moments_muB": {"cell": 3.0, "Co113": 2.51}, "gap_eV": {"r²SCAN+rVV10": 1.53, "HSE06-D3(BJ)": 3.34}, "band_edges_from_the_vacuum_eV": {"r²SCAN+rVV10": {"highest_filled": -5.53, "lowest_empty": -4.0}, "HSE06-D3(BJ)": {"highest_filled": -6.11, "lowest_empty": -2.77}}, "dipole_e_Å": 0.47}, {"state": "the leaving gas", "is": "a molecule of C₆H₈", "lengths_Å": {"H109–C114": 1.1}, "bonded_neighbours_Å": {"H109": "C114 1.10", "C114": "H120 1.10, H109 1.10, C119 1.50, C115 1.50", "C115": "C117 1.35, C116 1.49, C114 1.50", "C117": "H124 1.08, C115 1.35, C118 1.46", "C118": "H125 1.08, C119 1.35, C117 1.46", "C119": "H126 1.08, C118 1.35, C114 1.50"}, "bader_charges_e": {"H109": 0.02, "C114": 0.01, "C115": -0.03, "C117": -0.04, "C118": -0.04, "C119": -0.05}, "homo_lumo_gap_eV": {"r²SCAN+rVV10": 3.97, "HSE06-D3(BJ)": 4.78}}]}, "structures": {"about": "Positions in Å of the reacting groups and the atoms that hold them, with the vacuum along +z. The slab is periodic in its plane, so two bonded atoms may be printed a cell apart. The minima and saddles are r²SCAN+rVV10's.", "the path's start": "Si81 5.08 12.24 12.74; O105 4.88 11.45 14.15; H109 5.11 11.97 14.94; Co113 5.58 14.20 16.57; C114 7.14 12.85 16.00; C115 6.72 12.62 17.33; C116 6.24 11.32 17.89; C117 6.97 13.82 18.09; C118 7.50 14.79 17.22; C119 7.53 14.22 15.91; H120 7.17 12.14 15.19; H121 5.53 11.48 18.71; H122 7.07 10.74 18.29; H123 5.74 10.71 17.13; H124 6.75 13.95 19.14; H125 7.74 15.82 17.47; H126 7.87 14.73 15.01; C127 3.61 13.84 15.85; C128 3.61 14.19 17.24; C129 3.04 13.37 18.35; C130 4.12 15.52 17.35; C131 4.55 15.94 16.08; C132 4.25 14.89 15.14; H133 3.24 12.91 15.45; H134 1.98 13.60 18.49; H135 3.56 13.56 19.29; H136 3.12 12.30 18.13; H137 4.24 16.07 18.28; H138 5.04 16.86 15.82; H139 4.46 14.92 14.08", "saddle 1": "Si81 4.98 12.18 12.75; O105 4.72 11.36 14.09; H109 5.75 11.61 15.00; Co113 5.86 13.46 16.59; C114 6.80 11.62 15.74; C115 6.44 11.54 17.17; C116 5.58 10.46 17.74; C117 7.13 12.54 17.89; C118 7.86 13.34 16.96; C119 7.61 12.84 15.67; H120 7.18 10.71 15.26; H121 5.23 10.71 18.74; H122 6.15 9.53 17.80; H123 4.72 10.27 17.09; H124 7.07 12.70 18.96; H125 8.45 14.21 17.20; H126 8.02 13.25 14.75; C127 3.86 13.73 16.09; C128 4.07 13.96 17.49; C129 3.40 13.23 18.60; C130 4.95 15.08 17.62; C131 5.35 15.47 16.32; C132 4.67 14.64 15.37; H133 3.27 12.93 15.67; H134 2.47 13.74 18.87; H135 4.02 13.19 19.49; H136 3.14 12.21 18.31; H137 5.31 15.48 18.55; H138 6.05 16.24 16.07; H139 4.76 14.71 14.30", "saddle 2": "Si81 4.97 12.21 12.83; O105 4.61 11.51 14.20; H109 6.65 10.78 14.61; Co113 5.48 12.94 16.22; C114 7.10 11.06 15.55; C115 6.16 10.92 16.73; C116 5.26 9.76 16.92; C117 6.48 11.91 17.66; C118 7.31 12.89 17.02; C119 7.46 12.52 15.68; H120 7.99 10.42 15.70; H121 4.76 9.79 17.89; H122 5.83 8.83 16.84; H123 4.51 9.73 16.13; H124 6.11 11.96 18.68; H125 7.69 13.79 17.48; H126 8.02 13.08 14.94; C127 3.45 13.45 16.08; C128 3.86 13.63 17.44; C129 3.27 12.93 18.62; C130 4.87 14.62 17.46; C131 5.12 15.01 16.11; C132 4.20 14.32 15.27; H133 2.70 12.74 15.75; H134 2.34 13.42 18.92; H135 3.94 12.94 19.47; H136 3.02 11.90 18.38; H137 5.41 14.95 18.33; H138 5.86 15.72 15.77; H139 4.13 14.44 14.20", "the path's end": "Si81 5.00 12.22 12.86; O105 4.64 11.57 14.26; H109 6.40 10.22 14.65; Co113 5.27 12.58 16.13; C114 6.80 10.52 15.61; C115 5.78 10.54 16.72; C116 4.78 9.47 16.94; C117 6.15 11.53 17.63; C118 7.08 12.42 16.98; C119 7.26 11.95 15.67; H120 7.62 9.83 15.85; H121 4.24 9.59 17.88; H122 5.27 8.48 16.94; H123 4.06 9.45 16.12; H124 5.75 11.66 18.63; H125 7.52 13.31 17.42; H126 7.86 12.44 14.92; C127 3.26 13.34 16.13; C128 3.76 13.44 17.47; C129 3.15 12.78 18.66; C130 4.85 14.33 17.46; C131 5.08 14.73 16.11; C132 4.05 14.18 15.31; H133 2.43 12.72 15.83; H134 2.25 13.32 18.97; H135 3.83 12.76 19.51; H136 2.84 11.76 18.43; H137 5.46 14.58 18.32; H138 5.86 15.38 15.76; H139 3.94 14.34 14.25"}, "notes_on_the_results": {"doubts": ["The program warned of the electronic state or energy of the lowest product (changed spin).", "The program warned of the lowest product in HSE06-D3(BJ) (dispersion reference change).", "The total spin changes between the path's end and the products apart. The crossing between the spin states wasn't calculated, and may lie higher or slow the step.", "The program warned of the electronic state or energy of the surface after the step (changed spin)."]}, "run_times": ["search for the step's paths with the learned potential PET-MAD and D3(BJ) (139 atoms): 5,847 s on 16 vCPUs (Intel Xeon).", "first guesses at the step's saddles with the learned potential PET-MAD and D3(BJ) (139 atoms): 383 s on 16 vCPUs (Intel Xeon).", "searches for saddles and their ends with a learned potential, and not DFT, 3 runs (139 atoms): 17 to 320 s each on one shared H100.", "turning groups about their bonds, with no energies: 3 s on 4 vCPUs (Intel Xeon).", "relaxations with a learned potential, and not DFT, 2 runs (125 to 139 atoms): 34 to 38 s each on one shared H100.", "checks of the proposed structures with the learned potential PET-MAD and D3(BJ), 2 runs (139 atoms): 55 to 405 s each on 8 vCPUs (Intel Xeon).", "r²SCAN+rVV10 relaxation in our DFT code, with the learned potential PET-MAD choosing the steps, 12 runs (112 to 139 atoms): 40 to 1,090 s each on 16 vCPUs (AMD EPYC, Intel Xeon).", "r²SCAN+rVV10 single point in our DFT code, with a search for lower electronic states, 18 runs (112 to 139 atoms): 43 to 451 s each on 16 vCPUs (AMD EPYC, Intel Xeon).", "r²SCAN+rVV10 relaxation of a molecule in our DFT code, with the learned potential PET-MAD choosing the steps (27 atoms): 199 s on 16 vCPUs (AMD EPYC).", "r²SCAN+rVV10 single point of a molecule in our DFT code, with a search for lower electronic states (27 atoms): 49 s on 16 vCPUs (AMD EPYC).", "r²SCAN+rVV10 search for saddles and their ends in our DFT code, with the learned potential PET-MAD choosing the steps (139 atoms): 4,300 s on 16 vCPUs (AMD EPYC).", "search for the lowest product with the learned potential PET-MAD and D3(BJ) (139 atoms): 444 s on 16 vCPUs (Intel Xeon).", "r²SCAN+rVV10 relaxation of a molecule in our DFT code, with the learned potential PET-MAD choosing the steps, 2 runs (14 atoms): 38 to 64 s each on 8 vCPUs (AMD EPYC, AMD EPYC 9755).", "r²SCAN+rVV10 single point of a molecule in our DFT code, with a search for lower electronic states, 2 runs (14 atoms): 43 to 76 s each on 8 vCPUs (AMD EPYC, Intel Xeon).", "rev-vdW-DF2 single point in our DFT code, with a search for lower electronic states, 3 runs (112 to 139 atoms): 34 to 129 s each on 16 vCPUs (AMD EPYC, Intel Xeon).", "RPBE single point in our DFT code, with a search for lower electronic states, 3 runs (112 to 139 atoms): 29 to 93 s each on 16 vCPUs (AMD EPYC, Intel Xeon 6975P-C).", "HSE06-D3(BJ) single point in our DFT code, with a search for lower electronic states, 2 runs (125 to 139 atoms): 26 to 30 s each on one H100.", "ωB97M-V single point in our DFT code, with a search for lower electronic states, 2 runs (125 to 139 atoms): 60 to 72 s each on one H100.", "rev-vdW-DF2 single point of a molecule in our DFT code, with a search for lower electronic states (27 atoms): 86 s on 16 vCPUs (Intel Xeon).", "RPBE single point of a molecule in our DFT code, with a search for lower electronic states (27 atoms): 40 s on 16 vCPUs (Intel Xeon).", "HSE06-D3(BJ) single point of a molecule in our DFT code, with a search for lower electronic states (27 atoms): 17 s on one H100.", "rev-vdW-DF2 single point of a molecule in our DFT code, with a search for lower electronic states (14 atoms): 22 s on 8 vCPUs (AMD EPYC).", "RPBE single point of a molecule in our DFT code, with a search for lower electronic states (14 atoms): 13 s on 8 vCPUs (AMD EPYC).", "HSE06-D3(BJ) single point of a molecule in our DFT code, with a search for lower electronic states (14 atoms): 31 s on 8 vCPUs (AMD EPYC).", "HSE06-D3(BJ) single point in our DFT code, with a search for lower electronic states (112 atoms): 18 s on one H200.", "rev-vdW-DF2 single points on 5 structures in our DFT code, with a search for lower electronic states (139 atoms): 342 s on 16 vCPUs (AMD EPYC).", "RPBE single points on 5 structures in our DFT code, with a search for lower electronic states (139 atoms): 633 s on 16 vCPUs (Intel Xeon).", "HSE06-D3(BJ) single points on 5 structures in our DFT code, with a search for lower electronic states (139 atoms): 119 s on one H100.", "r²SCAN+rVV10 force constants by finite differences in our DFT code, 8 runs (27 to 139 atoms): 117 to 4,804 s each on 16 vCPUs (AMD EPYC, Intel Xeon, Intel Xeon 6975P-C).", "r²SCAN+rVV10 force constants by finite differences in our DFT code (14 atoms): 311 s on 8 vCPUs (AMD EPYC).", "single points of a molecule or a capped cluster in HSE06-D3(BJ), ωB97M-V, r²SCAN+rVV10, in a triple-zeta basis, in our DFT code, 8 runs (6 to 33 atoms): 5 to 332 s each on 8 vCPUs (AMD EPYC)."]}